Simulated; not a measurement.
{"formula": "BiIn3Te2", "space_group": "I4/mmm", "property": "electron–phonon coupling and superconductivity", "method": {"name": "Harmonic phonons and their coupling to the electrons by linear response in r²SCAN, without spin–orbit coupling, and then the isotropic Eliashberg equations, with an assumed μ* of 0.13, the conventional value (arXiv:cond-mat/9604124), which we take at the phonons' root mean square energy", "program": "dft", "known_error": "In our tests on 39 superconductors it gave 0.3 to 5.5 times the measured transition temperature, and typically 1.3 times, on 20 its λ was typically 1.5 times the value inferred from experiment, and a few metals that hardly superconduct, or don't, got transitions of up to 12 K."}, "notes": ["The mesh of phonons stands for a supercell 13 Å wide. The electrons' smearing of 0.4 eV, with which the phonons were calculated, can hide a weak charge-density wave. For the sums over the Fermi surface, the phonons and their coupling were interpolated onto a much denser mesh.", "Spin–orbit coupling is left out, which may matter with Bi.", "Our own script gets the gap at 0 K, which is Δ and not 2Δ, from the isotropic transition by Mitrović's fit, the coherence length from that gap, and the penetration depth from λ and the plasma energy, as means over directions for a crystal without defects."], "caution": "Some of these results are doubtful; see the notes after them.", "structure": {"cell": {"a": 4.398, "c": 18.487}, "sites": [["Bi", "2a", 0, 0, 0], ["In", "2b", 0, 0, 0.5], ["In", "4e", 0, 0, 0.1661], ["Te", "4e", 0, 0, 0.3294]], "relaxed_in": "r²SCAN+rVV10", "starting_structure": "a calculated one from the Alexandria database"}, "values": {"electron_phonon_coupling_lambda": 0.61, "lambda_by_the_element_that_moves": {"Bi": 0.14, "In": 0.27, "Te": 0.2}, "three_lowest_branches_share_of_lambda_percent": 23, "most_strongly_coupled_share_of_the_zone_that_gives_half_of_lambda_percent": 41, "superconducting_temperature_K": 1.4, "superconducting_temperature_at_other_mu_star_K": {"0.10": 2.1, "0.16": 0.91}, "superconducting_temperature_anisotropic_K": 1.5, "superconducting_temperature_by_mcmillans_formula_K": 1.6, "superconducting_temperature_by_allen_and_dynes_formula_K": 1.6, "superconducting_gap_meV": 0.22, "gap_spread_percent": 41, "london_penetration_depth_nm": 44, "coherence_length_nm": 620, "sommerfeld_coefficient_with_phonon_enhancement_mJ_per_K2_per_mol_of_formula_units": 7.8, "states_of_both_spins_at_fermi_level_per_eV_per_atom": 0.34, "plasma_energy_eV": 5.7, "root_mean_square_fermi_speed_1e6_m_per_s": 1.05, "coupling_weighted_logarithmic_mean_phonon_energy_meV": 8.0, "coupling_weighted_root_mean_square_phonon_energy_meV": 9.2, "lambda_times_mean_square_phonon_energy_meV2": 52, "phonon_energy_below_which_half_of_lambda_lies_meV": 9.2, "highest_phonon_energy_meV": 16}, "ground_state": {"method": "r²SCAN+rVV10", "program": "dft", "energy_above_hull_meV_per_atom": 30, "magnetic_order": "none"}, "notes_on_the_results": {"notes": ["The values aren't for the structure given, but for the one to which it relaxes again in r²SCAN without dispersion forces, where its volume is 2.0% larger.", "The anisotropic transition temperature is from equations that let the gap vary over the Fermi surface, and follow the density of states away from the Fermi level. At a quarter of that temperature, the middle 90% of the states at the Fermi level have gaps of 0.18 to 0.27 meV, a spread of 41% of their mean.", "With an eighth of the points on the mesh for the Fermi surface, λ comes out 3% lower, and the transition 0.1 K lower. The full mesh's density of states is within 3% of the converged one. The phonons' own mesh wasn't refined. The phonons were calculated directly at none of the wavevectors that would double the primitive cell, so an instability there could be missed."]}, "run_times": {"this_property": ["r²SCAN single point, 2 runs (6 atoms): 5 s (64 k-points) and 13 s (512 k-points) on 4 vCPUs (AMD EPYC).", "r²SCAN relaxation (6 atoms, 243 k-points, 4 steps): 8 s on 4 vCPUs (Intel Xeon 6975P-C).", "r²SCAN relaxation (6 atoms, 512 k-points, 4 steps): 10 s on 16 vCPUs (Intel Xeon).", "r²SCAN DFPT electron–phonon coupling with its ground state, Boltzmann resistivity and Eliashberg equations (6 atoms, 243 k-points, 9-point q-mesh, 1,944-point fine k- and q-mesh): 13 min on 60 vCPUs (Intel Xeon).", "Together these used 13 vCPU-hours."]}}